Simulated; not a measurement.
{"formula": "Nb6VSn", "space_group": "Cmmm", "property": "Mössbauer parameters", "of": {"nucleus": "119Sn"}, "method": {"name": "r²SCAN", "program": "dft", "known_error": "In our tests its isomer shifts missed 27 measured ones by 0.12 mm/s on average, and its splittings were typically a quarter off, and too large for tin(II)."}, "notes": ["The parameters are for atoms at rest. Velocities are for the γ ray of 23.87 keV. The splitting has the sign of eQVzz, for the excited level's tabulated quadrupole moment Q of −132 mb (Stone, IAEA, INDC(NDS)-0833, 2021).", "The isomer shift is against CaSnO₃ or SnO₂, from the density at the nucleus by a straight line that is fitted to the measured shifts of 27 sites. How well it ranks similar crystals hasn't been tested.", "Spin–orbit coupling is left out, which can move the gradients at and beside Sn. In our tests it moved some heavy elements' by next to nothing, and Bi's in Bi₂Se₃ by over half."], "structure": {"cell": {"a": 6.759, "b": 9.277, "c": 4.548}, "sites": [["Nb", "4e", 0.25, 0.25, 0], ["Nb", "4h", 0.2171, 0, 0.5], ["Nb", "4j", 0, 0.2602, 0.5], ["V", "2a", 0, 0, 0], ["Sn", "2b", 0.5, 0, 0]], "relaxed_in": "r²SCAN", "starting_structure": "a calculated one from the Alexandria database"}, "values": {"sites": {"Sn": {"isomer_shift_mm_per_s": 1.44, "quadrupole_splitting_mm_per_s": 0.68, "Vzz_1e21_V_per_m2": -8.17, "asymmetry": 0.17, "Vzz_axis": "along b"}}}, "ground_state": {"method": "r²SCAN", "program": "dft", "energy_above_hull_meV_per_atom": 62, "magnetic_order": "none"}, "notes_on_the_results": {"notes": ["By Löwdin's projections, Sn's valence shell holds 1.21 s and 3.07 p electrons, of which the p orbital along the axis of Vzz holds 1.06 electrons, and the two across it 1.01 each on average. These counts move charge from anions to cations, so they compare only between sites with like neighbours, and to about 0.03 electron. In our tests an imbalance of under 0.2 electron followed the gradient poorly. In a few test crystals an s electron was worth about +3.6 mm/s of shift, and a p electron −0.4."]}, "run_times": {"this_property": ["r²SCAN single point with electric field gradients, 2 runs (8 atoms): 13 s (1,344 k-points) and 33 s (2,592 k-points) on 16 vCPUs (Intel Xeon).", "r²SCAN single point (8 atoms, 648 k-points): 55 s on 4 vCPUs (Intel Xeon).", "Together these used 16 vCPU-minutes."]}}